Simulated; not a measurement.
{"formula": "PaS2I", "space_group": "Pmmn", "property": "band gap", "method": {"name": "HSE06, without phonons or spin–orbit coupling, but for the values that name the coupling", "program": "dft", "known_error": "In our three tests on gaps that end in an empty f level, HSE06 without spin–orbit coupling lay 0 to 1.1 eV above the measured optical gap."}, "notes": ["HSE06's band edges were sought on its k-mesh, at points where the ground state's bands lie at or near their edges, and where its own levels pointed to a narrower gap. So a place that symmetry doesn't fix is usually taken from those bands, and is only rough.", "The change that spin–orbit coupling makes to the gap is from HSE06 made self-consistent with it.", "Coordinates of k are in the reciprocal axes of the conventional cell.", "The remaining notes are on the crystal's structure and ground state.", "Few compounds of Pa have been made, so a missing competing phase is likelier than usual.", "The ground state's two gaps alone don't show whether spin–orbit coupling has inverted the bands."], "caution": "The crystal's structure or ground state is in some doubt; see the notes after the results.", "structure": {"origin_choice": 2, "cell": {"a": 4.202, "b": 6.655, "c": 8.534}, "sites": [["Pa", "2a", 0.25, 0.25, 0.1068], ["S", "4e", 0.25, 0.4993, 0.852], ["I", "2a", 0.25, 0.25, 0.4481]], "relaxed_in": "r²SCAN+rVV10", "starting_structure": "a calculated one from the Alexandria database"}, "values": {"band_gap_eV": 1.55, "gap_type": "indirect", "valence_top_at": "zone-boundary point k = (0, 0, 0.5)", "conduction_bottom_at": "near k = (0.42, 0, 0.49)", "least_direct_gap_eV": 1.72, "least_direct_gap_at": "zone-boundary point k = (0, 0, 0.5)", "band_gap_with_spin_orbit_eV": 1.29, "least_direct_gap_with_spin_orbit_eV": 1.36}, "ground_state": {"method": "r²SCAN+rVV10", "program": "dft", "energy_above_hull_meV_per_atom": 0, "band_gap_eV": 0.91, "band_gap_with_spin_orbit_eV": 0.62, "magnetic_order": "none"}, "notes_on_the_results": {"notes": ["The remaining notes are on the crystal's structure and ground state.", "The crystal's relaxation moved far from the starting structure."]}, "run_times": {"this_property": ["HSE06 single point with band energies, 2 runs (8 atoms): 88 s (45 k-points, bands at 10 k-points) and 99 s (72 k-points, bands at 6 k-points) on 16 vCPUs (AMD EPYC).", "HSE06+SOC single point with band energies (8 atoms, 45 k-points, bands at 3 k-points): 6.4 min on 16 vCPUs (AMD EPYC).", "Together these used 2.5 vCPU-hours."]}}